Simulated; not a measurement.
{"formula": "AuGe13Si17P", "space_group": "Pm", "property": "Bader charges", "method": {"name": "r²SCAN, with Bader's analysis of the density", "program": "our DFT code", "known_error": "In our tests on over 100 crystals, our DFT code's and VASP's mean charges of an element differed by 0.01 e in the median, and by about 0.3 e at most, in perchlorates, where our DFT code's match a calculation with all the electrons."}, "notes": ["Sites are numbered by element in the order of the structure's list, and are given only where an element's atoms differ by 0.05 e or more.", "A Bader charge is not an oxidation state: in a salt it's usually smaller, and in an alloy it also counts how the atoms share the space.", "Our own script averages the atoms' charges, and gives any maximum of the density on a bond between two like atoms of a non-metal or metalloid to those atoms.", "Electrons between the atoms, as in an electride, count as an atom's unless the density has a maximum there.", "The values leave out spin–orbit coupling."], "structure": {"cell": {"a": 5.531, "b": 3.896, "c": 31.379, "beta": 90.97}, "sites": [["Au", "1a", -0.0058, 0, -0.0015], ["Ge", "1a", 0.0336, 0, 0.7513], ["Ge", "1a", -0.0038, 0, 0.2532], ["Ge", "1a", 0.021, 0, 0.5038], ["Ge", "1a", 0.2395, 0, 0.1887], ["Ge", "1a", 0.2884, 0, 0.8157], ["Ge", "1a", 0.2629, 0, 0.4391], ["Ge", "1a", 0.2866, 0, 0.6881], ["Ge", "1b", 0.4698, 0.5, 0.0654], ["Ge", "1b", 0.4917, 0.5, 0.317], ["Ge", "1b", 0.5374, 0.5, 0.9394], ["Ge", "1b", 0.5509, 0.5, 0.8149], ["Ge", "1b", 0.7583, 0.5, 0.5036], ["Ge", "1b", 0.7349, 0.5, 0.2524], ["Si", "1a", -0.0233, 0, 0.1267], ["Si", "1a", -0.0018, 0, 0.3776], ["Si", "1a", 0.0236, 0, 0.6264], ["Si", "1a", 0.0449, 0, 0.8782], ["Si", "1a", 0.2188, 0, 0.066], ["Si", "1a", 0.2409, 0, 0.3169], ["Si", "1a", 0.2742, 0, 0.5665], ["Si", "1b", 0.5176, 0.5, 0.5668], ["Si", "1b", 0.4903, 0.5, 0.1886], ["Si", "1b", 0.5142, 0.5, 0.4397], ["Si", "1b", 0.5388, 0.5, 0.6888], ["Si", "1b", 0.7479, 0.5, 0.0076], ["Si", "1b", 0.7834, 0.5, 0.751], ["Si", "1b", 0.7339, 0.5, 0.128], ["Si", "1b", 0.7796, 0.5, 0.6272], ["Si", "1b", 0.7564, 0.5, 0.3787], ["Si", "1b", 0.8017, 0.5, 0.8785], ["P", "1a", 0.2747, 0, 0.9385]], "relaxed_in": "r²SCAN", "starting_structure": "a calculated one from the Open Quantum Materials Database"}, "values": {"mean_charges_e": {"Au": -0.93, "Ge": -0.17, "Si": 0.24, "P": -0.84}, "charges_of_unlike_sites_e": {"Ge1": -0.19, "Ge2": -0.1, "Ge3": -0.1, "Ge4": -0.27, "Ge5": -0.1, "Ge6": -0.28, "Ge7": -0.28, "Ge8": -0.35, "Ge9": -0.28, "Ge10": 0.17, "Ge11": -0.18, "Ge12": -0.18, "Ge13": -0.09, "Si1": 0.09, "Si2": 0.1, "Si3": 0.08, "Si4": 0.6, "Si5": 0.48, "Si6": 0.28, "Si7": 0.1, "Si8": 0.09, "Si9": 0.27, "Si10": 0.27, "Si11": 0.19, "Si12": 0.82, "Si13": 0.28, "Si14": 0.08, "Si15": 0.02, "Si16": 0.1, "Si17": 0.17}, "mean_basin_volumes_Å3": {"Au": 28.1, "Ge": 22.6, "Si": 19.4, "P": 24.2}}, "ground_state": {"method": "r²SCAN", "program": "our DFT code", "energy_above_hull_meV_per_atom": 44, "magnetic_order": "none"}, "run_times": {"this_property": ["Our DFT code, r²SCAN single point with Bader charges (32 atoms, 140 k-points): 64 s on 16 vCPUs (AMD EPYC)."]}}